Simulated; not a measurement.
{"formula": "Hf3MnCo2", "space_group": "P4/mmm", "property": "magnetic ground state among collinear orders", "method": {"name": "r²SCAN", "program": "dft", "known_error": "On metals of V to Ni other than oxides and halides in our tests, it told rightly whether a magnet has a net moment or is an antiferromagnet in 82 of 96, made strong magnets' net moments 14% too large on average, and gave moments to 13 of 22 that have no magnetic order. Its competing phases and elements may have used any of our builds. Put on one zero, their energies agreed within 0.13 meV per atom in nine of ten, but about one magnetic run in fifty ended in another state."}, "notes": ["The moments are spins alone, and a site's is that within a sphere whose radius is about 0.4 of its atom's shortest bond.", "A label such as Hf1 counts that element's sites, in the structure's order.", "The values with spin–orbit coupling rest on a further run, with no atom moved and the spins started along c. All the others leave it out.", "The polarisation is averaged over about 0.1 eV.", "Moments that are too large can reverse the polarisation's sign, as they do in iron.", "r²SCAN puts the magnetic metals Cr, Fe and Co too low in energy beside many of their compounds, so one that has been made can seem unstable, most of all where that element is among its competing phases.", "In our tests r²SCAN made most magnetic metals' net moments too large, a few by over half. A weak moment can be several times too large, and even a large one may not be real."], "caution": "Some of these results are doubtful; see the notes after them.", "values": {"magnetic_order": "ferrimagnetic", "kind_of_order_is_decided_in_this_method": true, "net_moment_μB_per_formula_unit": 1.33, "magnetisation_T": 0.16, "site_moments_μB": {"Hf1": -0.21, "Hf2": -0.06, "Mn": -0.34, "Co": 1.32}, "spin_polarisation_at_fermi_level_percent": 61, "with_spin_orbit": {"sizes_of_spin_moments_μB": {"Hf": {"from": 0.06, "to": 0.21}, "Mn": 0.3, "Co": 1.3}, "net_spin_moment_μB_per_formula_unit": 1.33}, "without_it_on_the_same_k_points": {"sizes_of_spin_moments_μB": {"Hf": {"from": 0.06, "to": 0.21}, "Mn": 0.23, "Co": 1.31}, "net_spin_moment_μB_per_formula_unit": 1.42}, "list_of_orders": [{"order": "parallel spins on Co with Mn opposed", "energy_meV_per_magnetic_atom": 0}, {"order": "spins opposed in 1/10 of the Co–Co pairs at 3.15 Å", "energy_meV_per_magnetic_atom": 39}, {"order": "spins opposed in 1/5 of the Co–Co pairs at 3.15 Å", "energy_meV_per_magnetic_atom": 46}, {"order": "spins opposed in 2/5 of the Co–Co pairs at 3.15 Å", "energy_meV_per_magnetic_atom": 61}, {"order": "spins opposed in all of the Co–Co pairs at 3.15 Å", "energy_meV_per_magnetic_atom": 173}]}, "structure": {"cell": {"a": 3.151, "c": 9.498}, "sites": [["Hf", "1a", 0, 0, 0], ["Hf", "2g", 0, 0, 0.3378], ["Mn", "1d", 0.5, 0.5, 0.5], ["Co", "2h", 0.5, 0.5, 0.1652]], "relaxed_in": "r²SCAN", "starting_structure": "a calculated one from the Alexandria database"}, "ground_state": {"method": "r²SCAN", "program": "dft", "energy_above_hull_meV_per_atom": 47}, "notes_on_the_results": {"notes": ["By their coarse meshes of k-points, the list's energies can be several meV off.", "This is the lowest state found from 18 collinear starts. The list's distances and energies, per Co, are from rougher runs with fewer k-points, on the structure relaxed from parallel spins. With the two compared states relaxed and with the full k-points, the best other state of short period whose large spins aren't parallel (spins opposed in 1/5 of the pairs at 3.15 Å) lies 42 meV per Co higher. An order that turns over less often, as with two layers up and two down, or unevenly, as with one spin in four, lies closer to parallel spins, at +31 meV per Co with the full k-points, but isn't counted as the best other state. The list leaves out further states, from +102 up."]}}